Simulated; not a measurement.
{"step": "SiBrI* → SiI* + Br*", "face": "C49-TiSi₂(021)", "about": "Part of a network of reactions for the thermal atomic layer deposition of TiSi2 on itself. The slab was cut from the crystal at rev-vdW-DF2's lattice (a = 3.537, b = 13.585, c = 3.572 Å), and is 8.6 Å thick, with its lowest 56% of atoms held and Si outermost. In rev-vdW-DF2 it had the lowest surface energy, by only 0.1%, of 34 endings of 9 low-index faces that aren't polar, each in its smallest cell, at chemical potentials midway between those of the film's equilibria with its two neighbouring solids. In rev-vdW-DF2's tests of this slab with Cl, CO and an adatom, a finer k-mesh than the energies' moved an energy of adsorption by up to 0.010 eV (0.7%), a wider cell (where the site was the same) by 0.01 eV (0.8%), and more held layers by 0.04 eV (3.3%), where the percentages are of those energies' mean size. By rev-vdW-DF2's static energies this ending would take up more Si even at the film's Si-poor limit, so a lone fragment here binds to a face that would probably be partly covered. The solid TiSi2 of a cycle's reactions is the usual form, against which this one's static energy is -0.015 eV an atom in rev-vdW-DF2. The film is taken to be this form of the crystal, though it may grow in another, or be amorphous.", "method": "Plane-wave PAW DFT in our DFT code. rev-vdW-DF2 made the structures and vibrations, from starts that learned potentials proposed, and r²SCAN+rVV10, optB88-vdW and RPBE are single points on those structures. optB88-vdW is close kin to rev-vdW-DF2, so their agreement shows little, and RPBE has no dispersion, so it binds large fragments too weakly. A star marks what is adsorbed. Each fragment is alone in its cell on a clean face, where a film that grows is crowded and rough. Energies are electronic, with no zero-point energy unless they say so. The slab is Ti30Si60, with its lowest 50 atoms held, in a cell of 1.36 nm² by 25 Å, with a dipole correction. Its k-mesh is 2×2 shifted for structures and 3×3 for energies, which are extrapolated from a Gaussian smearing of 0.2 eV. Each energy had a search for lower electronic states. rev-vdW-DF2's also tested for a magnet, and the other methods have spin only where it found one. Wavenumbers are with the slab held still, so by the reduced mass the stretch of a bond to one of its atoms is too low, by up to about half where that atom is much the lighter. Reactants and products are each at their lowest found, and apart, from runs that aren't among those timed here. Atoms count as bonded within 1.22 times the sum of their covalent radii plus 0.1 Å, and hollows of different stacking aren't told apart.", "search": "The learned potential PET-MAD began 18 scans and 40 guesses with the bonds half made, and refined the lowest, which it also tried at 24 other places. Another learned potential climbed from 32 copies of the lowest tops. DFT tried 3 of the lowest paths, and a lower one may exist. Moves between sites and conformers are taken to be faster than the step. One calculator jumped between all these structures, which is the likely cause of any warning on its trajectory's energy.", "known_errors": ["Against 15 barriers of small molecules on Ru, Rh, Ir and NiAl, derived from measurements (three are those of functionals that match molecular beams, one of them RPBE), the mean absolute error was 0.41 eV (46% of the mean size) in rev-vdW-DF2, 0.50 (55%) in r²SCAN+rVV10, 0.35 (39%) in optB88-vdW and 0.16 (18%) in RPBE. On average rev-vdW-DF2 put the 7 from the gas 0.56 eV (77%) too low, the 5 splittings on the surface 0.29 eV (31%) too low and the 3 recombinations 0.28 eV (22%) too high. In rev-vdW-DF2, 29 differences between them of over 0.2 eV (0.87 on average) were 58% off, and 86% had the right sign. So rev-vdW-DF2 missed our pass mark (0.2 eV and 25%, with differences under 50% off and 85% right in sign). RPBE met it. Trends between faces are barely tested. No measured case had a halogen, a precursor or a large ligand, or was on Mo or a silicide.", "A random 162 steps were searched again on PET-MAD alone, about three times as hard and from another seed. In rev-vdW-DF2 its top was over 0.1 eV lower (about 14% of a typical barrier) in 24, and that much higher in 11. Only 10 of the lower ones were converged saddles that lead to the products, and those were at most 0.5 eV lower.", "As a test of the program alone, VASP made r²SCAN+rVV10 single points on the same structures for 1099 steps of smaller fragments without spin. Its barriers differed from our DFT code's by a mean 0.004 eV (0.6% of their mean size), and by at most 0.03."], "outcome": "The top is a saddle that was converged on DFT's forces, with a negative curvature along its mode. DFT relaxations from its two sides gave the structures before and after it. Those could stop at 0.05 eV/Å, so either may be a shelf and no true minimum.", "top_above_the_reactants_eV": {"rev-vdW-DF2": 0.23, "r²SCAN+rVV10": 0.22, "optB88-vdW": 0.15, "RPBE": 0.2, "range": "0.08 eV, 40% of their mean size (0.08 eV without RPBE)"}, "reaction_energy_eV": {"rev-vdW-DF2": -0.8, "r²SCAN+rVV10": -0.98, "optB88-vdW": -0.74, "RPBE": -0.93, "range": "0.24 eV, 28% of their mean size (0.24 eV without RPBE)", "signs": "agree"}, "rates": {"about": "By transition-state theory, at kT/h over the highest in free energy of the top and the two sides, with no tunnelling, diffusion or count of equivalent paths. Where two fragments meet, a constant is per site, and is to be multiplied by both coverages. The adsorbate's atoms vibrate harmonically on a rigid slab, with imaginary modes and those under 50 cm⁻¹ raised to that, which understates the entropy of what is loosely bound.", "°C": [200, 300, 400], "forward": {"rev-vdW-DF2_zero_point_change_to_the_top_eV": -0.01, "rev-vdW-DF2_prefactor_over_the_top_at_300_°C_per_s": "2.0e+12", "log10_rate_constant_per_s": {"rev-vdW-DF2": [9.9, 10.3, 10.6], "r²SCAN+rVV10": [10.0, 10.4, 10.7], "optB88-vdW": [10.8, 11.1, 11.3], "RPBE": [10.3, 10.6, 10.9], "range": [0.9, 0.8, 0.7], "range_without_RPBE": [0.9, 0.8, 0.7]}}, "backward": {"rev-vdW-DF2_zero_point_change_to_the_top_eV": -0.01, "rev-vdW-DF2_prefactor_over_the_top_at_300_°C_per_s": "4.5e+12", "log10_rate_constant_per_s": {"rev-vdW-DF2": [1.7, 3.6, 5.0], "r²SCAN+rVV10": [-0.1, 2.1, 3.7], "optB88-vdW": [3.2, 4.9, 6.1], "RPBE": [0.7, 2.8, 4.3], "range": [3.3, 2.8, 2.4], "range_without_RPBE": [3.3, 2.8, 2.4]}}}, "in_rev-vdW-DF2": {"apart": {"SiBrI*": "Si to 1 Si and 1 Ti; I to 1 Si and 1 Ti", "Br*": "Br to 1 Si and 1 Ti", "SiI*": "Si to 4 Si and 2 Ti"}, "along_the_path": {"before": {"eV_against_the_top_on_the_structures_mesh": -0.03, "parting_Br1–Si2_Å": 2.45, "bonded": "Br to 1 Ti; Si to 1 Si and 1 Ti"}, "top": {"eV_against_the_top_on_the_structures_mesh": 0.0, "parting_Br1–Si2_Å": 2.72, "bonded": "Br to 1 Ti; Si to 2 Si and 1 Ti"}, "after": {"eV_against_the_top_on_the_structures_mesh": -0.59, "parting_Br1–Si2_Å": 4.04, "bonded": "Br to 1 Si and 1 Ti; Si to 2 Si and 2 Ti"}}, "at_the_top": {"bonds_to_the_slab_Å": {"Br1–Ti(s)": [2.66], "Si2–Si(s)": [2.33, 2.73], "Si2–Ti(s)": [2.52]}, "own_bonds_Å": {"Br1–Si2": 2.72, "Si2–I3": 2.49}, "bader_charge_e": -0.49, "bader_charges_e": {"Br1": -0.54, "Si2": 0.48, "I3": -0.42}, "work_function_eV": {"clean": 4.95, "with_it": 5.07}, "d_band_centre_of_the_bonded_atoms_when_clean_eV": 1.01, "largest_move_of_a_slab_atom_Å": 1.23, "wavenumbers_cm-1": "78i 24 32 58 69 99 142 300 370", "structure_Å": "Br1 0.00 0.00 1.64; Si2 2.62 -0.48 1.08; I3 3.61 -0.84 3.34; Ti(s) -0.27 0.63 -0.93; Ti(s) 2.50 -1.77 -1.08; Si(s) 2.88 1.72 0.32; Si(s) 4.88 -1.58 0.01"}}, "notes_on_the_results": {"doubts": ["The top moves an atom of the slab by 1.23 Å, so it doesn't simply lie on the face as that was cut."]}, "run_times": ["a search for a fragment's poses with the learned potential PET-MAD (93 atoms): 535 s on 16 vCPUs (AMD EPYC).", "a search for a step's saddles with the learned potential PET-MAD (93 atoms): 1,808 s on 16 vCPUs (AMD EPYC).", "rev-vdW-DF2 search for a saddle and its ends in our DFT code, with the learned potential PET-MAD choosing the steps, 2 runs (93 atoms): 401 to 713 s each on 16 vCPUs (AMD EPYC).", "rev-vdW-DF2 relaxation of a slab in our DFT code (90 atoms): 52 s on 16 vCPUs (Intel Xeon).", "rev-vdW-DF2 single point on a slab in our DFT code, with a search for lower electronic states, 3 runs (90 to 93 atoms): 31 to 423 s each on 16 vCPUs (AMD EPYC, Intel Xeon).", "r²SCAN+rVV10 single point on a slab in our DFT code, with a search for lower electronic states, 2 runs (90 to 93 atoms): 119 to 262 s each on 16 vCPUs (AMD EPYC, Intel Xeon).", "optB88-vdW single point on a slab in our DFT code, with a search for lower electronic states, 2 runs (90 to 93 atoms): 33 to 54 s each on 16 vCPUs (AMD EPYC).", "RPBE single point on a slab in our DFT code, with a search for lower electronic states, 2 runs (90 to 93 atoms): 39 to 44 s each on 16 vCPUs (AMD EPYC).", "searches for saddles and their ends with a learned potential, and not DFT (93 atoms): 17 s on one shared H100.", "rev-vdW-DF2 force constants of an adsorbate by finite differences in our DFT code (93 atoms): 501 s on 16 vCPUs (Intel Xeon)."]}